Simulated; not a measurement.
{"formula": "Ca3Mo2Si3O12", "space_group": "Ia-3d", "property": "band gap and magnetic moments under pressure", "method": {"name": "r²SCAN+U (U = 2.7 eV on Mo), from cells of slightly less and more volume with the shape and atoms relaxed, at 0 K", "program": "dft", "known_error": "In our tests of r²SCAN on nine mostly stiff crystals without moments, the gap's dE/d ln V was on average 1.0 eV from the measured one and its dE/dP 7 meV per GPa, though a soft crystal's error per GPa can be many times that, and those tests say nothing of a magnet's slopes."}, "notes": ["The remaining notes are on the crystal's structure and ground state.", "The gap in r²SCAN+U may be too narrow, but a U on Mo or W can also open a gap in a crystal that is really a metal.", "r²SCAN+U can choose the wrong magnetic order, or give one to a crystal that really has none."], "values": {"gap_slope_with_pressure_meV_per_GPa": 10.6, "gap_slope_with_log_volume_eV": -1.54, "least_direct_gap_slope_with_log_volume_eV": -1.48, "log_moment_slope_with_log_volume": 0.05, "hydrostatic_bulk_modulus_GPa": 146}, "structure": {"cell": {"a": 12.286}, "sites": [["Ca", "24c", 0.125, 0, 0.25], ["Mo", "16a", 0, 0, 0], ["Si", "24d", 0.375, 0, 0.25], ["O", "96h", 0.0409, 0.0517, 0.6598]], "relaxed_in": "r²SCAN+U (U = 2.7 eV on Mo)", "starting_structure": "a calculated one from the Alexandria database"}, "ground_state": {"method": "r²SCAN+U", "program": "dft", "energy_above_hull_meV_per_atom": 0, "band_gap_eV": 3.52, "magnetic_order": "antiferromagnetic"}, "notes_on_the_results": {"notes": ["With 2% less and more volume (steps of 0.02 in ln V), and the shape and atoms relaxed, in the same magnetic order, the pressure changes by +3.05 and −2.78 GPa, which is a bulk modulus of 146 GPa.", "The r²SCAN+U gap changes by +29 meV when squeezed and by −33 meV when stretched, so dE/d ln V is −1.54 eV and dE/dP is 10.6 meV per GPa.", "The least direct gap changes by +28 meV when squeezed and by −32 meV when stretched, so its dE/d ln V is −1.48 eV and its dE/dP is 10.2 meV per GPa.", "The integral of the spin density's size, which is 0.31 μB per atom, changes by −0.10% when squeezed and by +0.10% when stretched, so d ln m/d ln V is 0.05."]}, "run_times": {"this_property": ["r²SCAN+U relaxation in a fixed cell, 3 runs (80 atoms, 4×4×4 k-mesh, spin-polarised): from 85 s (2 steps) to 2.1 min (4 steps) on 16 vCPUs (Intel Xeon), summing to 5.0 min.", "r²SCAN+U single point with band energies, 3 runs (80 atoms, 4×4×4 k-mesh, bands at 18 k-points, spin-polarised): 72 s to 1.8 min each on 16 vCPUs (Intel Xeon), summing to 4.5 min.", "Together these used 2.5 vCPU-hours."]}}